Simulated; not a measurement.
{"formula": "C7H10S2", "space_group": "Fdd2", "property": "orbital make-up of the electronic states", "method": {"name": "r²SCAN+rVV10, with Löwdin's projections of the states", "program": "our DFT code", "known_error": "In our tests on 61 crystals, our DFT code and VASP agreed within 0.05 eV on a centre and 1 point on a share nine times in ten, but another choice of orbitals often changes a share by 10 to 60% of itself, and typically moves a centre by 0.1 eV, or by 0.3 for an early metal's d and 0.7 for a metal's p."}, "notes": ["Our DFT code projects the states on free atoms' orbitals, made orthogonal by Löwdin's method, and our own script averages over energy, so counts and shares are approximate.", "A shell's centre is the mean energy of the middle 80% of its filled states, over all its element's atoms, and its marks are the means around their 10% and 90% points. Its count includes its share of the bonds, so a formally empty shell has one too.", "Energies are from the valence-band top, and states are counted down to −12 eV, or −17 for C 2p and S 3p. A shell may have gaps between its marks, so its centre is a mean and needn't be a level. Weight in a distant band can pull a mark far out, and the centre too.", "The shares of the highest filled and the lowest empty state are means over any states that are degenerate with them. Those within 0.3 eV can differ, since a flatter band nearby can outweigh that state.", "The rest of the states lies in shells that aren't named, such as most elements' outer s, or in no orbital, as between the atoms.", "The remaining notes are on the crystal's structure and ground state.", "In a crystal of molecules, the gap in r²SCAN+rVV10 was typically 35 to 45% narrower than by G₀W₀ in our tests."], "values": {"filled_shells": {"C 2p": {"electrons_per_atom": 3.1, "centre_eV": null, "lower_mark_eV": null, "upper_mark_eV": -2.1}, "H 1s": {"electrons_per_atom": 0.7, "centre_eV": -5.95, "lower_mark_eV": -9.7, "upper_mark_eV": -2.3}, "S 3p": {"electrons_per_atom": 4.2, "centre_eV": -2.58, "lower_mark_eV": -7.5, "upper_mark_eV": -0.3}}, "shares_within_0.3_eV_of_the_valence_band_top_percent": {"S 3p": 81, "C 2p": 8, "H 1s": 8, "the rest": 2}, "shares_within_0.3_eV_of_the_conduction_band_bottom_percent": {"S 3p": 43, "C 2p": 26, "H 1s": 2, "the rest": 30}, "shares_of_the_highest_filled_state_percent": {"S 3p": 84, "C 2p": 8, "H 1s": 6, "the rest": 2}, "shares_of_the_lowest_empty_state_percent": {"S 3p": 43, "C 2p": 24, "H 1s": 2, "the rest": 31}}, "structure": {"cell": {"a": 11.059, "b": 40.119, "c": 6.458}, "sites": [["C", "16b", 0.0436, 0.185, 0], ["C", "16b", 0.0609, 0.2144, 0.1416], ["C", "16b", 0.0516, 0.3404, 0.5526], ["C", "16b", 0.0659, 0.3245, 0.1636], ["C", "16b", 0.0764, 0.3147, 0.3883], ["C", "16b", 0.0956, 0.0353, 0.1941], ["C", "16b", 0.1024, 0.4247, 0.1132], ["H", "16b", 0.0032, 0.0422, 0.2349], ["H", "16b", 0.0368, 0.3659, 0.5036], ["H", "16b", 0.0441, 0.4057, 0.1823], ["H", "16b", 0.0734, 0.3025, 0.0644], ["H", "16b", 0.0474, 0.4464, 0.0732], ["H", "16b", 0.092, 0.2075, 0.2962], ["H", "16b", 0.0928, 0.0176, 0.0654], ["H", "16b", 0.0982, 0.3376, 0.6991], ["H", "16b", 0.125, 0.2319, 0.0715], ["H", "16b", 0.117, 0.0929, 0.8645], ["S", "16b", 0.0822, 0.1559, 0.6307], ["S", "16b", 0.087, 0.2657, 0.673]], "relaxed_in": "r²SCAN+rVV10", "starting_structure": "a measured one from the Crystallography Open Database"}, "ground_state": {"method": "r²SCAN+rVV10", "program": "our DFT code", "energy_above_hull_meV_per_atom": 137, "magnetic_order": "none"}, "notes_on_the_results": {"notes": ["Part of C 2p lies far down, among the s bands, which pull its lower mark down to −11.4 eV, and can pull its centre too, which comes out at −5.73 eV, so neither is given as a value.", "The remaining notes are on the crystal's structure and ground state.", "Its volume ends 8% smaller than in the measured structure from which it began. The calculation leaves out thermal and zero-point expansion."]}, "run_times": {"this_property": ["Our DFT code, r²SCAN+rVV10 single point with density of states (76 atoms, 5×5×5 k-mesh, 10×10×10 k-mesh for the density of states): 7.1 min on 16 vCPUs (AMD EPYC)."]}}